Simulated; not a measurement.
{"formula": "V15Ru", "space_group": "Pm-3m", "property": "electric field gradients and quadrupole couplings", "method": {"name": "r²SCAN", "program": "dft", "known_error": "In our tests on 74 crystals, none a known magnet or with a U, 83 quadrupole couplings lay typically 10% from the measured ones, but small ones can be far off, and in four salts with nearly degenerate d orbitals Fe's Mössbauer splittings were mostly 1.6 to 3 times too large."}, "notes": ["The gradients are for atoms at rest. Vzz is the tensor's principal value of largest size. A coupling is the size of eQVzz/h, for the isotope's tabulated quadrupole moment Q (Stone, IAEA, INDC(NDS)-0833, 2021). A site's number counts its element's sites in the structure's order.", "The gradients are those of the magnetic state, whose order, uneven filling of the orbitals or slight distortion can give a site a gradient or an asymmetry that the structure's symmetry forbids. Where it makes a site's atoms differ, the largest is given. An NQR line leaves out the hyperfine field of that order, which would split it.", "The remaining notes are on the crystal's structure and ground state.", "r²SCAN can give a metal moments that are too large, or that the real one lacks, and can choose the wrong order."], "caution": "Some of these results are doubtful; see the notes after them.", "structure": {"cell": {"a": 5.967}, "sites": [["V", "1a", 0, 0, 0], ["V", "3c", 0, 0.5, 0.5], ["V", "3d", 0.5, 0, 0], ["V", "8g", 0.2498, 0.2498, 0.2498], ["Ru", "1b", 0.5, 0.5, 0.5]], "relaxed_in": "r²SCAN", "starting_structure": "a guess, made by putting other elements into another crystal's structure, and relaxing or resizing it with learned potentials"}, "values": {"sites": {"V1": {"Vzz_1e21_V_per_m2": 0.0}, "V2": {"Vzz_1e21_V_per_m2": 1.66, "asymmetry": 0.0, "Vzz_axis": "along ⟨100⟩", "isotope": "51V", "quadrupole_coupling_size_MHz": 2.09, "highest_NQR_line_MHz": 0.448}, "V3": {"Vzz_1e21_V_per_m2": -0.27, "asymmetry": 0.0, "Vzz_axis": "along ⟨100⟩", "isotope": "51V", "quadrupole_coupling_size_MHz": 0.338, "highest_NQR_line_MHz": 0.072}, "V4": {"Vzz_1e21_V_per_m2": -0.78, "asymmetry": 0.0, "Vzz_axis": "along ⟨111⟩ (along its bonds to Ru and V)", "isotope": "51V", "quadrupole_coupling_size_MHz": 0.98, "highest_NQR_line_MHz": 0.21}, "Ru": {"Vzz_1e21_V_per_m2": 0.0}}}, "ground_state": {"method": "r²SCAN", "program": "dft", "energy_above_hull_meV_per_atom": 0, "magnetic_order": "ferromagnetic", "kind_of_order_is_decided_in_this_method": false}, "notes_on_the_results": {"notes": ["At V3, a coarser mesh of k-points changes the gradient by 10%.", "By Löwdin's projections, V2's d orbitals hold 4.02 electrons, and dxy + dx²−y² − (dxz + dyz)/2 − dz² is 0.00, with z along the axis of Vzz; V3's d orbitals hold 4.03 electrons, and dxy + dx²−y² − (dxz + dyz)/2 − dz² is +0.01, with z along the axis of Vzz; V4's d orbitals hold 4.01 electrons, and dxy + dx²−y² − (dxz + dyz)/2 − dz² is +0.07, with z along the axis of Vzz. These counts move charge from anions to cations, so they compare only between sites with like neighbours, and to about 0.03 electron. A positive imbalance makes Vzz more positive, but uneven p orbitals, which aren't counted, often outweigh it.", "The remaining notes are on the crystal's structure and ground state.", "The magnetic order is undecided, since the lowest states are too close to rank with confidence."]}, "run_times": {"this_property": ["r²SCAN single point with electric field gradients, 2 runs (16 atoms, spin-polarised): 44 s (500 k-points) and 49 s (864 k-points) on 16 vCPUs (AMD EPYC).", "r²SCAN single point (16 atoms, 1,024 k-points, spin-polarised): 85 s on 16 vCPUs (AMD EPYC).", "Together these used 47 vCPU-minutes."]}}